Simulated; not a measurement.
{"formula": "La3NiWO6S3", "space_group": "P6_3/m", "property": "surface energy and work function", "of": {"face": "(1 1 -2 0)", "termination": "half a plane of La, with S at 0.49 Å beneath it as cut"}, "method": {"name": "r²SCAN on a slab", "program": "dft", "known_error": "In our r²SCAN tests on four faces of Fe and Ni, work functions were 0.25 to 1.0 eV too low, and Fe's mean surface energy matched measurement; other magnets' are untested."}, "notes": ["The slab was started in the crystal's magnetic order, and no other was tried at the face.", "The surface stress is rough: in our test on one face of a metal, it went from 0.8 to 1.9 N/m with the mesh and the thickness.", "The moments are sizes, for each element's outermost atoms, however deep those lie. Each is within a sphere whose radius is about 0.4 of its atom's shortest bond, so a change in that bond at the face changes the value by that alone.", "The cut leaves half of one plane on each side, and a face that ends in a whole plane can have very different values.", "The cut breaks 13.3 La–O (2.45 to 2.71 Å) and 8.9 La–S (2.98 to 3.19 Å) bonds per nm², for the two new faces together.", "The slab is bare and stoichiometric. A learned potential (PET-OMat) chose its cut and starting positions, from which r²SCAN relaxed it. A reconstruction may have been missed, and no other thickness was tried.", "The values leave out spin–orbit coupling.", "The remaining notes are on the crystal's structure and ground state.", "Without a U, r²SCAN can turn an insulating oxide or halide with moments into a metal.", "r²SCAN can give a metal moments that are too large, or that the real one lacks, and can choose the wrong order."], "caution": "The crystal's structure or ground state is in some doubt; see the notes after the results.", "values": {"surface_energy_J_per_m2": 0.88, "work_function_eV": 3.57, "tensile_surface_stress_averaged_over_directions_N_per_m": 0.5, "outer_atoms_move_out_from_slab_middle_A": {"La": -0.4}, "moment_within_spheres_of_topmost_atoms_μB": {"Ni": 0.73}, "their_moment_within_spheres_in_the_crystal_μB": {"Ni": 0.69}}, "structure": {"cell": {"a": 9.415, "c": 5.526}, "sites": [["La", "6h", 0.4056, 0.0896, 0.25], ["Ni", "2b", 0, 0, 0], ["W", "2c", "1/3", "2/3", 0.25], ["O", "12i", 0.1627, 0.5273, 0.0257], ["S", "6h", 0.0451, 0.8265, 0.25]], "relaxed_in": "r²SCAN", "starting_structure": "a calculated one from the Alexandria database", "slab": {"atoms": 84, "thickness_A": 14.1, "surface_cell": {"a": 5.53, "b": 16.31, "gamma": 90.0}}}, "ground_state": {"method": "r²SCAN", "program": "dft", "energy_above_hull_meV_per_atom": 0, "magnetic_order": "ferromagnetic", "kind_of_order_is_decided_in_this_method": false}, "notes_on_the_results": {"notes": ["The slab has a gap of 0.13 eV, at whose middle the Fermi level is taken.", "The remaining notes are on the crystal's structure and ground state.", "The magnetic order is undecided, since the lowest states are too close to rank with confidence."]}, "run_times": {"this_property": ["The learned potential PET-OMat, first guess at the structure, which DFT may not use (28 atoms): 9 s on 4 vCPUs (AMD EPYC).", "The learned potential PET-OMat, screening and relaxations of candidate slabs, 4 runs: from 46 s (at most 96 atoms, 1 face) to 7.7 min (at most 200 atoms, 9 faces) on 16 vCPUs, summing to 12 min.", "r²SCAN relaxation in a fixed cell, 3 runs (spin-polarised, cell with vacuum, 7 steps): from 3.4 min (56 atoms, 16 k-points) to 7.8 min (56 atoms, 28 k-points) on 16 vCPUs (Intel Xeon), summing to 17 min.", "r²SCAN single point, 6 runs (spin-polarised): from 53 s (28 atoms, 432 k-points) to 4.6 min (84 atoms, 40 k-points, cell with vacuum) on 16 vCPUs (Intel Xeon), summing to 22 min.", "r²SCAN single point with band energies, 2 runs (spin-polarised, cell with vacuum): 5.0 min (56 atoms, 36 k-points, bands at 6 k-points) and 5.2 min (84 atoms, 40 k-points, bands at 18 k-points) on 16 vCPUs (Intel Xeon).", "Together these used 16 vCPU-hours.", "These runs were for 3 cuts of its faces together."]}}